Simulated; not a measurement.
{"material": "amorphous Ge₄₉S₅₁", "family": "infrared chalcogenide glasses", "design": {"base": "Ge", "second": "S", "second_percent": 51, "third": null, "third_percent": 0, "fourth": null, "fourth_percent": 0}, "nominal_atomic_percent": {"Ge": 49.0, "S": 51.0}, "method": "One cell of this glass, which learned potentials quenched from the melt and DFT then relaxed. One cell's values scatter about the glass's. The melts were cooled under a load, which was chosen to bring six trial glasses near their measured densities. So fast a quench leaves more disorder than a real glass has, and the composition may really crystallise or unmix. VASP then calculated the cells in r²SCAN+rVV10 at one k-point, without spin. A cell counts as relaxed if no force is over 0.15 eV/Å. A learned potential proposes how the ions follow a strain or a field, and directions in which it slides are pinned. That can leave one cell's modulus a fifth too high. The moduli are Voigt's averages, an upper bound. Neighbours are counted within 0.4 Å of the sum of their covalent radii but not across four-membered rings, and their means are over the atoms. The mean bond length averages each kind of bond's median. The formation energy is from the elements' crystals and molecules, whose runs had their own cutoff and k-meshes, with no correction. The electrons' responses are plain r²SCAN's. The spectrum is of independent electrons on a finer mesh, with the empty bands raised by HSE06's shift. Tauc's line is fitted where α is 100,000 to 400,000 per cm. The index is at 1550 nm, from that spectrum alone. The index leaves out the defects' absorption, below the Tauc gap or under 0.25 eV in r²SCAN. A nearly gapless cell's index can be a fifth from the others'.", "check_against_measurements": {"summary": "Against measurements on chalcogenide films and glasses, this method's mean error, and its root-mean-square error in a change, were: density 3% low and 4% (32 cases, and 1 with no value); Young's modulus 14% low and 20% (32 cases); index 7% high and 11% (18 cases); dielectric constant κ 4% high and 24% (8 cases, and 2 with no value); Tauc gap 22% low and 29% (27 cases). Over amorphous materials of all sorts, they were 1% high and 2% for 50 bond lengths, and 1% high and 13% for 53 coordination numbers. Between like materials the Tauc gap did no better than predicting no change. There were too few cases to judge dielectric constant κ. No formation energy or thermal conductivity was compared.", "properties": {"density": {"bar": "met", "least_change_taken_as_resolved": "10%"}, "Young's modulus": {"bar": "missed, with an error in a change of 20%, against a bar of 13% and 44% for predicting no change", "least_change_taken_as_resolved": "22%"}, "refractive index": {"bar": "missed, with an error in a change of 11%, against a bar of 3.5% and 22% for predicting no change", "least_change_taken_as_resolved": "13%"}, "mean bond length": {"bar": "missed, with an error in a change of 2.7% among films, against a bar of 2% and 22% for predicting no change", "least_change_taken_as_resolved": "4%"}, "mean coordination number": {"bar": "missed, with an error in a change of 13% (15% among films), against a bar of 10% and 69% for predicting no change", "least_change_taken_as_resolved": "17%"}}, "failed": {"Tauc gap, between like materials": "an error in a change of 29%, against a bar of 9% and 24% for predicting no change"}}, "atoms_in_the_cell": {"Ge": 49, "S": 51}, "density_g_per_cm3": 3.608, "youngs_modulus_gpa": 42.057, "mean_coordination": 2.98, "mean_bond_length_angstrom": 2.335, "formation_energy_ev_per_atom": -0.184, "static_dielectric_constant": 16.358, "refractive_index": 2.99, "tauc_gap_ev": 0.862, "bulk_modulus_gpa": 27.805, "shear_modulus_gpa": 16.851, "electronic_dielectric_constant": 8.515, "hse06_gap_between_levels_at_gamma_ev": 1.283, "failures": [], "structure_from_the_learned_potential": {"cubic_cell_side_angstrom": 13.433, "positions_angstrom": {"Ge": [[6.792, 9.578, 7.702], [9.362, 5.244, 3.621], [2.729, 11.067, 5.393], [0.223, 8.438, 0.829], [7.443, 12.434, 4.531], [7.798, 8.388, 5.691], [10.211, 6.289, 5.672], [13.031, 7.08, 9.25], [3.5, 0.83, 13.196], [3.62, 0.124, 8.836], [4.194, 13.325, 3.017], [1.074, 3.943, 10.981], [1.115, 6.988, 12.458], [12.12, 11.205, 3.503], [2.472, 2.157, 5.044], [6.97, 10.0, 11.673], [4.638, 9.221, 3.004], [12.27, 2.262, 6.244], [1.513, 6.227, 3.003], [10.74, 0.286, 5.969], [6.75, 11.176, 1.045], [4.566, 12.312, 6.731], [4.192, 6.524, 5.302], [1.244, 13.386, 7.75], [9.586, 3.894, 8.523], [10.032, 1.476, 11.324], [4.255, 12.691, 11.221], [10.831, 11.779, 7.562], [10.406, 12.484, 11.29], [5.231, 3.832, 1.131], [9.472, 6.498, 1.501], [10.32, 11.514, 0.078], [11.367, 8.29, 6.516], [12.499, 3.505, 2.436], [11.33, 4.472, 6.894], [6.011, 3.467, 6.382], [2.926, 4.122, 7.999], [2.832, 7.295, 10.618], [13.206, 0.864, 12.169], [8.956, 11.992, 9.289], [8.548, 4.544, 11.808], [7.848, 1.06, 8.311], [6.168, 5.959, 0.228], [12.573, 11.748, 1.115], [11.153, 8.336, 1.225], [4.636, 9.205, 10.67], [7.033, 4.538, 4.249], [3.143, 5.289, 1.295], [0.247, 10.548, 5.485]], "S": [[12.598, 6.716, 11.414], [4.183, 8.799, 5.333], [12.771, 5.815, 2.939], [4.858, 2.683, 12.708], [1.573, 8.029, 8.888], [5.569, 13.278, 1.315], [8.058, 2.357, 11.819], [12.615, 12.633, 10.811], [5.665, 6.304, 3.653], [1.507, 8.457, 2.683], [1.725, 1.646, 11.386], [3.249, 5.008, 10.304], [6.737, 5.778, 11.502], [6.811, 11.751, 6.867], [6.468, 12.223, 11.111], [10.731, 9.405, 3.165], [5.323, 0.301, 4.942], [8.398, 6.607, 6.977], [7.364, 3.59, 8.357], [3.075, 11.325, 3.131], [0.58, 10.466, 13.425], [10.133, 1.686, 9.022], [0.003, 0.357, 0.908], [3.12, 10.737, 11.337], [4.166, 7.027, 0.245], [11.811, 2.614, 12.077], [9.977, 5.197, 10.254], [1.348, 4.833, 13.279], [2.797, 1.579, 2.784], [8.677, 1.226, 6.081], [10.42, 3.294, 3.518], [0.037, 8.368, 5.817], [13.199, 11.431, 7.642], [8.683, 12.437, 1.251], [10.108, 10.147, 6.083], [4.933, 5.519, 7.193], [6.459, 2.902, 2.72], [8.251, 9.748, 9.482], [10.204, 9.377, 12.9], [7.51, 7.525, 1.142], [4.261, 2.26, 8.78], [4.662, 9.581, 8.411], [6.631, 10.472, 3.344], [2.171, 5.646, 5.072], [0.149, 1.859, 8.079], [9.682, 4.651, 0.287], [1.626, 13.346, 5.501], [13.12, 5.154, 8.093], [10.959, 13.116, 3.812], [11.316, 8.372, 8.753], [0.223, 2.81, 4.56]]}}, "structure_relaxed_by_dft": {"cubic_cell_side_angstrom": 13.371, "positions_angstrom": {"Ge": [[6.873, 9.572, 7.635], [9.272, 5.268, 3.635], [2.961, 10.217, 5.476], [0.218, 8.444, 0.814], [7.46, 12.483, 4.754], [7.607, 8.362, 5.524], [10.01, 6.405, 5.686], [12.915, 7.148, 9.18], [3.415, 0.745, 13.079], [3.547, 0.02, 8.674], [4.157, 13.119, 3.026], [0.978, 3.988, 10.916], [1.082, 6.99, 12.38], [12.017, 11.227, 3.551], [2.539, 2.172, 5.028], [6.94, 9.905, 11.619], [4.961, 9.129, 2.854], [12.239, 2.403, 6.225], [1.503, 6.219, 3.062], [10.748, 0.416, 5.909], [6.792, 11.15, 0.986], [4.342, 12.157, 6.555], [4.291, 6.326, 5.276], [1.217, 0.043, 7.638], [9.502, 3.923, 8.481], [9.974, 1.492, 11.282], [4.189, 12.605, 11.057], [10.92, 11.879, 7.554], [10.365, 12.447, 11.225], [5.224, 3.657, 1.107], [9.416, 6.478, 1.5], [10.29, 11.513, 0.075], [11.181, 8.443, 6.448], [12.482, 3.53, 2.509], [11.225, 4.593, 6.859], [6.038, 3.227, 6.374], [2.83, 3.903, 7.821], [2.784, 7.226, 10.552], [13.142, 0.921, 12.144], [8.964, 11.96, 9.201], [8.453, 4.531, 11.737], [7.814, 1.023, 8.381], [6.098, 5.88, 0.27], [12.501, 11.739, 1.167], [11.099, 8.331, 1.214], [4.619, 9.101, 10.623], [7.009, 4.285, 4.195], [3.098, 5.129, 1.351], [0.403, 10.646, 5.368]], "S": [[12.478, 6.76, 11.347], [5.07, 8.47, 5.244], [12.685, 5.85, 3.026], [4.78, 2.596, 12.6], [1.53, 8.085, 8.874], [5.455, 13.136, 1.244], [7.968, 2.325, 11.735], [12.589, 12.64, 10.764], [5.361, 5.708, 3.463], [1.576, 8.413, 2.612], [1.694, 1.709, 11.31], [3.13, 4.963, 10.159], [6.652, 5.783, 11.462], [6.632, 11.794, 7.001], [6.422, 12.122, 11.068], [10.587, 9.438, 3.096], [5.242, 0.283, 4.96], [8.096, 6.517, 6.878], [7.302, 3.552, 8.411], [3.241, 11.03, 3.254], [0.574, 10.487, 0.003], [10.133, 1.748, 8.993], [0.019, 0.411, 0.937], [3.064, 10.656, 11.186], [4.089, 6.903, 0.306], [11.687, 2.631, 12.144], [9.914, 5.22, 10.229], [1.243, 4.843, 13.255], [2.812, 1.505, 2.754], [8.63, 1.258, 6.095], [10.365, 3.315, 3.559], [13.243, 8.456, 5.718], [13.269, 11.443, 7.611], [8.623, 12.56, 1.09], [10.072, 10.373, 6.042], [4.916, 5.261, 7.134], [6.58, 2.668, 2.585], [8.311, 9.714, 9.431], [10.109, 9.372, 12.839], [7.413, 7.485, 1.193], [4.193, 2.174, 8.742], [4.77, 9.157, 8.333], [6.811, 10.472, 3.28], [2.11, 6.08, 5.242], [0.121, 1.935, 8.097], [9.421, 4.546, 0.367], [1.672, 0.02, 5.442], [13.038, 5.212, 8.053], [10.812, 13.173, 3.754], [11.151, 8.381, 8.704], [0.333, 3.068, 4.655]]}}, "run_times": ["melt and quench on a learned NEP in LAMMPS, and an anneal on PET-MAD-S 1.6, 6 runs (100 atoms): 829 to 928 s each on 4 vCPUs (Intel Xeon).", "r²SCAN+rVV10 relaxation in VASP, 6 runs (100 atoms): 353 to 1,541 s each on 16 vCPUs (AMD EPYC, Intel Xeon).", "r²SCAN response to a field in VASP, 4 runs (100 atoms): 1,248 to 2,606 s each on 16 vCPUs (AMD EPYC, Intel Xeon).", "r²SCAN+rVV10 force constants in VASP, 4 runs (100 atoms): 432 to 709 s each on 16 vCPUs (AMD EPYC, Intel Xeon).", "r²SCAN+rVV10 elastic constants in VASP, 6 runs (100 atoms): 592 to 1,098 s each on 16 vCPUs (AMD EPYC, Intel Xeon).", "HSE06 levels in VASP, 4 runs (100 atoms): 120 to 210 s each on 16 vCPUs (AMD EPYC, Intel Xeon).", "r²SCAN optical spectrum in VASP, 4 runs (100 atoms): 342 to 619 s each on 16 vCPUs (AMD EPYC, Intel Xeon)."]}